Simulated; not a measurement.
{"formula": "HgInUCl6", "space_group": "P-31c", "property": "altermagnetism and spin splitting", "method": {"name": "r²SCAN+rVV10", "program": "dft", "known_error": "Its classing of a given order agreed with a second analysis for all 137 antiferromagnets in our tests, so it is as sure as the calculated order and structure."}, "notes": ["These values belong to the calculated collinear order, which may well not be the real one, and another order would have others.", "The values leave out spin–orbit coupling.", "The remaining notes are on the crystal's structure and ground state.", "A partly filled 5f shell has several states in r²SCAN, and a calculation can end in one that is up to 0.1 eV per atom above the lowest, with another gap and another ranking of the magnetic orders. In our tests against measurement, r²SCAN bound uranium's fluorides and chlorides too strongly, by 0.06 to 0.24 eV per atom, and most at its highest valences.", "The moments on uranium are the spins alone, without the orbital moment, which opposes the spin and is usually as large or larger. The real moments on uranium, and their order, may be quite different, or they may vanish.", "r²SCAN puts the filled 5f levels of uranium too high and the empty ones too low, so the real gap may be much wider than r²SCAN's, as it was by 1.5 to 2 eV in our tests of three dioxides.", "With spin–orbit coupling a gap in r²SCAN+rVV10 is usually too narrow, so it needn't be nearer the real one than the gap without.", "r²SCAN+rVV10 can choose the wrong magnetic order, or give one to a crystal that really has none."], "caution": "The crystal's structure or ground state is in some doubt; see the notes after the results.", "values": {"is_altermagnet": false, "largest_spin_moment_within_a_sphere_μB": 1.15}, "structure": {"cell": {"a": 7.812, "c": 11.624}, "sites": [["Hg", "2b", 0, 0, 0], ["In", "2c", "1/3", "2/3", 0.25], ["U", "2d", "2/3", "1/3", 0.25], ["Cl", "12i", 0.0582, 0.4058, 0.6266]], "relaxed_in": "r²SCAN+rVV10", "starting_structure": "a calculated one from the Alexandria database"}, "ground_state": {"method": "r²SCAN+rVV10", "program": "dft", "energy_above_hull_meV_per_atom": 201, "magnetic_order": "antiferromagnetic"}, "notes_on_the_results": {"notes": ["In the calculated order, spins are opposed in 1/3 of the U–U pairs at 7.36 Å and in 2/3 at 7.81 Å. The real crystal's pattern can be another.", "It isn't an altermagnet, since a translation takes one spin's atoms to the other's, which makes the two spins' bands the same at every k-point. None of the orders that were searched is one.", "The remaining notes are on the crystal's structure and ground state.", "The crystal's relaxation moved far from the starting structure.", "The crystal's strongest bonds, judged by their lengths, formed layers before its relaxation, and now form a three-dimensional network.", "The spins lie 7.4 Å or more apart and hardly couple, so they would be paramagnetic at all but the lowest temperatures.", "The ground state's band edges weren't searched for again with spin–orbit coupling, so its gap with that may be too wide."]}}